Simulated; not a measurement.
{"formula": "CaMo(BO3)2", "space_group": "C2/c", "property": "altermagnetism and spin splitting", "method": {"name": "r²SCAN+U (U = 2.7 eV on Mo)", "program": "dft", "known_error": "Its classing of a given order agreed with a second analysis for all 137 antiferromagnets in our tests, so it is as sure as the calculated order and structure."}, "notes": ["These values belong to the calculated collinear order, which may well not be the real one, and another order would have others.", "The remaining notes are on the crystal's structure and ground state.", "The gap in r²SCAN+U may be too narrow, but a U on Mo or W can also open a gap in a crystal that is really a metal.", "r²SCAN+U can choose the wrong magnetic order, or give one to a crystal that really has none."], "structure": {"cell": {"a": 8.364, "b": 9.18, "c": 6.008, "beta": 105.94}, "sites": [["Ca", "4e", 0, 0.1088, 0.25], ["Mo", "4e", 0, 0.6891, 0.25], ["B", "8f", 0.2141, 0.4091, 0.2181], ["O", "8f", 0.1083, 0.3055, 0.0924], ["O", "8f", 0.1276, 0.1308, 0.658], ["O", "8f", 0.1796, 0.4458, 0.7137]], "relaxed_in": "r²SCAN+U (U = 2.7 eV on Mo)", "starting_structure": "a calculated one from the Alexandria database"}, "values": {"is_altermagnet": false, "largest_spin_moment_within_a_sphere_μB": 1.15}, "ground_state": {"method": "r²SCAN+U", "program": "dft", "energy_above_hull_meV_per_atom": 67, "magnetic_order": "antiferromagnetic"}, "notes_on_the_results": {"notes": ["In the calculated order, spins are opposed in all of the Mo–Mo pairs at 4.57 Å and in all at 4.59 Å. The real crystal's pattern can be another.", "It isn't an altermagnet, since an inversion takes one spin's atoms to the other's, which makes the two spins' bands the same at every k-point. None of the orders that were searched is one."]}}